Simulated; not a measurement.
{"material": "amorphous In₇₈Al₁₃Si₉ oxide", "nominal_atomic_percent": {"Al": 5.11, "In": 30.65, "O": 60.71, "Si": 3.54}, "how_its_cells_were_made": "The learned potential PET-MAD-S 1.6 cooled 6 melts of about 100 atoms (starting temperature 3100 to 3500 K) at 69 to 77 K/ps, with its pressure corrected to DFT's, to 45% of their starting temperature, and then to 300 K in a few ps. VASP, in r²SCAN+rVV10 without spin, then relaxed each glass's atoms and volume at 0 K. Springs kept the hot anions from pairing. So fast a quench leaves more disorder than a real glass has, and the composition may really crystallise or unmix.", "cell": "Number 3 of 6. One cell's values scatter about the glass's.", "atoms_in_the_cell": {"Al": 5, "In": 31, "O": 62, "Si": 4}, "structure": {"method": "A learned potential's quench, last relaxed in r²SCAN+rVV10 by our DFT code.", "cubic_cell_side_angstrom": 10.945, "positions_angstrom": {"Al": [[3.37, 3.86, 0.81], [0.02, 1.71, 9.04], [4.86, 10.35, 4.03], [6.53, 9.57, 9.47], [0.27, 2.46, 4.03]], "In": [[6.86, 5.75, 7.39], [2.04, 5.09, 8.72], [5.62, 5.02, 2.4], [3.97, 8.42, 8.2], [2.69, 2.61, 6.73], [0.82, 1.68, 1.02], [7.29, 9.26, 6.39], [9.64, 9.64, 8.83], [7.72, 0.73, 4.06], [8.56, 3.26, 1.64], [8.54, 9.98, 0.92], [5.76, 3.78, 9.85], [2.58, 7.16, 2.48], [3.19, 1.93, 3.54], [2.26, 9.47, 5.06], [1.46, 5.29, 5.23], [10.17, 3.51, 6.8], [9.46, 4.28, 9.86], [10.04, 6.73, 7.83], [7.58, 6.85, 10.77], [5.33, 0.85, 7.18], [4.35, 6.53, 10.6], [0.21, 10.09, 2.65], [1.4, 8.4, 10.62], [8.72, 5.09, 4.46], [5.72, 1.27, 0.99], [4.66, 6.79, 5.26], [3.52, 10.09, 1.43], [10.14, 8.1, 5.0], [10.17, 6.88, 1.67], [7.93, 1.32, 9.4]], "O": [[10.37, 8.85, 1.01], [2.7, 4.74, 6.82], [10.92, 8.09, 9.17], [6.15, 2.09, 8.67], [3.97, 0.48, 10.73], [9.15, 8.4, 6.97], [8.71, 10.81, 5.72], [8.71, 5.16, 6.5], [10.93, 5.01, 8.51], [5.32, 9.98, 8.16], [5.58, 8.06, 9.8], [10.58, 0.29, 7.73], [7.8, 7.91, 1.81], [6.03, 7.56, 6.7], [1.03, 8.41, 3.61], [5.32, 5.35, 8.67], [10.61, 4.1, 4.81], [7.57, 4.58, 2.89], [9.11, 5.43, 0.65], [6.09, 5.6, 0.4], [6.29, 9.64, 3.1], [1.12, 0.99, 3.26], [2.78, 6.97, 9.27], [1.16, 6.68, 1.0], [6.05, 10.76, 5.37], [2.58, 9.72, 9.24], [5.92, 4.95, 5.56], [7.38, 1.6, 2.19], [9.97, 6.5, 3.64], [10.43, 1.68, 5.45], [0.93, 2.68, 7.76], [3.02, 6.09, 4.17], [6.77, 10.81, 10.83], [0.39, 6.81, 6.15], [8.1, 8.73, 10.11], [3.47, 0.27, 5.01], [7.95, 8.18, 4.53], [1.52, 10.43, 1.05], [3.68, 9.08, 3.44], [8.3, 5.94, 8.98], [7.73, 3.12, 10.66], [3.38, 8.17, 0.77], [7.17, 2.61, 5.05], [4.55, 0.58, 2.61], [1.91, 3.03, 4.75], [0.23, 10.01, 5.46], [2.43, 2.77, 1.73], [4.73, 2.57, 6.12], [1.49, 1.07, 9.88], [3.39, 1.1, 8.09], [10.35, 2.71, 2.47], [3.25, 4.17, 10.06], [3.37, 8.19, 6.24], [9.32, 2.58, 8.42], [5.04, 3.2, 0.82], [5.82, 6.98, 3.42], [3.7, 5.46, 1.55], [9.15, 10.57, 2.84], [9.62, 0.33, 10.28], [10.78, 2.82, 10.54], [7.7, 10.43, 8.25], [4.89, 3.41, 3.68]], "Si": [[10.23, 0.23, 6.13], [6.98, 8.16, 3.2], [2.89, 0.36, 9.47], [5.74, 3.37, 5.1]]}}, "density": {"method": "The volume that VASP's r²SCAN+rVV10 gave after the learned potential's quench.", "known_error": "It was 4% from the measured density (root mean square) in 45 oxide glasses and dense films.", "g_per_cm3": 6.08}, "thermal_conductivity": {"method": "Calculated by the harmonic theory of Allen and Feldman, in r²SCAN+rVV10 without spin, by our plane-wave PAW DFT code. That relaxed the cell's atoms again at its volume, to 0.003 eV/Å, and found its force constants by perturbation theory, at 500 eV and Γ. They were interpolated to 4×4×4 wavevectors, with the long-ranged forces of the Born charges. A mode's diffusivity sums its couplings to the others by the heat flux, and we gave that sum's delta function a Gaussian's standard deviation of 1.1 meV, which is four spacings of the lower half of the modes. The modes have Bose–Einstein statistics, and the structure is frozen at every temperature. Anharmonicity, the long free paths of sound waves, any electrons' heat and a film's interfaces are left out.", "known_error": "It usually reads low, and it failed its check on films. For about 55 bulk oxide glasses at room temperature, it gave a median 0.8 of the measured value, and 0.65 to 1.1 for eight in ten. About a quarter of those were measured as diffusivities, which we multiplied by our own heat capacities. For 19 oxide and nitride films the median was 0.8 too, but that range was 0.5 to 1.6, and it predicted the changes between one laboratory's films no better than assuming none. In–Zn and In–Ga–Zn oxides read 0.45 to 0.75, and no oxide of Hf or Zr could be checked. Other temperatures are nearly unchecked, and the cold values can be much lower still, as Si₃N₄'s was at 100 K.", "at_300_k_w_per_m_k": 0.749, "along_x_y_and_z_at_300_k_w_per_m_k": [0.75, 0.724, 0.774], "by_temperature_w_per_m_k": {"100 K": 0.436, "150 K": 0.563, "200 K": 0.649, "250 K": 0.708, "300 K": 0.749, "400 K": 0.8, "500 K": 0.828, "600 K": 0.844}}, "dielectric_response": {"method": "Perturbation theory in r²SCAN+rVV10 by our DFT code, on a shifted 2×2×2 mesh, with the ions' part from the harmonic modes at Γ. One soft mode can dominate that part in a cell.", "known_error": "These weren't themselves checked against measurements. In 356 oxide cells both constants were a median 2% above those of a method in VASP, whose static constant erred by about 25% against measured oxides. That one was 1.6 to 1.8 times too high for five of nine films with much La or Zr, and only 0.4 to 0.6 of the four highest measured constants, those of Nb₂O₅, SrTa₂O₆, LaLuO₃ and a bismuth borate.", "electronic_dielectric_constant": 3.99, "static_dielectric_constant": 15.0, "mean_born_charges_e": {"Al": 2.87, "In": 3.24, "O": -2.06, "Si": 3.33}}, "run_times": ["r²SCAN+rVV10 relaxation, perturbation theory with a field and Allen–Feldman sums in our DFT code (102 atoms): 662 s on 16 vCPUs (AMD EPYC)."]}